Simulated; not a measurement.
{"formula": "Gd8Sn3O8", "space_group": "C2/m", "property": "Mössbauer parameters", "of": {"nucleus": "119Sn"}, "method": {"name": "r²SCAN", "program": "dft", "known_error": "In our tests its isomer shifts missed 27 measured ones by 0.12 mm/s on average, and its splittings were typically a quarter off, and too large for tin(II)."}, "notes": ["The parameters are for atoms at rest. Velocities are for the γ ray of 23.87 keV. The splitting has the sign of eQVzz, for the excited level's tabulated quadrupole moment Q of −132 mb (Stone, IAEA, INDC(NDS)-0833, 2021). A site's number counts its element's sites in the structure's order.", "The hyperfine field rests on the calculated magnetic order, leaves out its orbital and dipolar parts, and isn't given as a value. At Sb in Pd₂MnSb it was 15% too large (Phys. Rev. C 13, OSTI 7362589).", "The isomer shift is against CaSnO₃ or SnO₂, from the density at the nucleus by a straight line that is fitted to the measured shifts of 27 sites. How well it ranks similar crystals hasn't been tested.", "Spin–orbit coupling is left out, which can move the gradients at and beside Gd and Sn. In our tests it moved some heavy elements' by next to nothing, and Bi's in Bi₂Se₃ by over half.", "The gradients are those of the magnetic state, whose order, uneven filling of the orbitals or slight distortion can give a site a gradient or an asymmetry that the structure's symmetry forbids.", "Where the asymmetry is near 1, the signs and Vzz's axis say little.", "The remaining notes are on the crystal's structure and ground state.", "Without a U, r²SCAN can turn an insulating oxide or halide with moments into a metal.", "r²SCAN can choose the wrong magnetic order in a metal."], "caution": "The crystal's structure or ground state is in some doubt; see the notes after the results.", "values": {"sites": {"Sn1": {"isomer_shift_mm_per_s": 2.31, "quadrupole_splitting_mm_per_s": 3.59, "Vzz_1e21_V_per_m2": -41.0, "asymmetry": 0.59, "Vzz_axis": "at 50° to its shortest bond (to Gd)", "contact_hyperfine_field_T": null}, "Sn2": {"isomer_shift_mm_per_s": 1.95, "quadrupole_splitting_mm_per_s": 2.01, "Vzz_1e21_V_per_m2": -21.7, "asymmetry": 0.85, "Vzz_axis": "at 56° to its shortest bond (to Gd)", "contact_hyperfine_field_T": null}}, "mean_isomer_shift_mm_per_s": 2.07}, "structure": {"cell": {"a": 14.07, "b": 3.809, "c": 15, "beta": 111.19}, "sites": [["Gd", "4i", 0.1214, 0, 0.6476], ["Gd", "4i", 0.2814, 0, 0.9137], ["Gd", "4i", 0.3556, 0, 0.5762], ["Gd", "4i", 0.4484, 0, 0.1781], ["Sn", "2a", 0, 0, 0], ["Sn", "4i", 0.162, 0, 0.2499], ["O", "4i", 0.1212, 0, 0.794], ["O", "4i", 0.1684, 0, 0.5119], ["O", "4i", 0.2946, 0, 0.0676], ["O", "4i", 0.471, 0, 0.3673]], "relaxed_in": "r²SCAN", "starting_structure": "a guess, made by putting other elements into another crystal's structure, and relaxing or resizing it with learned potentials"}, "ground_state": {"method": "r²SCAN", "program": "dft", "energy_above_hull_meV_per_atom": 0, "magnetic_order": "antiferromagnetic", "kind_of_order_is_decided_in_this_method": false}, "notes_on_the_results": {"notes": ["At Sn1 the calculation gives a contact hyperfine field of zero.", "At Sn2 the calculation gives a contact hyperfine field of size 0.2 T.", "By Löwdin's projections, Sn1's valence shell holds 1.56 s and 2.94 p electrons, of which the p orbital along the axis of Vzz holds 1.31 electrons, and the two across it 0.82 each on average; Sn2's valence shell holds 1.45 s and 3.25 p electrons, of which the p orbital along the axis of Vzz holds 1.26 electrons, and the two across it 1.00 each on average. These counts move charge from anions to cations, so they compare only between sites with like neighbours, and to about 0.03 electron. In our tests such counts followed large changes of a gradient, but not always those of about 10%. In a few test crystals an s electron was worth about +3.6 mm/s of shift, and a p electron −0.4.", "The remaining notes are on the crystal's structure and ground state.", "The magnetic order is undecided, since the lowest states are too close to rank with confidence."]}, "run_times": {"this_property": ["r²SCAN single point with electric field gradients, 2 runs (19 atoms, spin-polarised): 4.0 min (324 k-points) and 6.2 min (540 k-points) on 16 vCPUs (AMD EPYC).", "r²SCAN single point (19 atoms, 324 k-points, spin-polarised): 4.5 min on 16 vCPUs (AMD EPYC).", "Together these used 3.9 vCPU-hours."]}}